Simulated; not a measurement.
{"formula": "Rh3PtB2", "space_group": "Pm", "property": "relaxed structure and formation energy", "method": {"name": "r²SCAN", "program": "dft", "known_error": "On alloys and other crystals with few anions or none in our tests, it missed measured formation enthalpies by 0.05 eV per atom and volumes by 1.5% on average. Its competing phases and elements may have used any of our builds. Put on one zero, their energies agreed within 0.13 meV per atom in nine of ten, but about one magnetic run in fifty ended in another state."}, "notes": ["A learned potential took the relaxation's first steps, and DFT finished it. No distortion of lower symmetry was looked for, except any that an order of spins or orbitals brings, so the crystal may be unstable against one.", "The values with spin–orbit coupling rest on a further run, with no atom moved. All the others leave it out.", "The hull is built from a list of measured and predicted phases of these elements, in the same method. Most of those were relaxed by a learned potential and then loosely by DFT, which in a few left the potential's cell as it was.", "In our tests the cohesive energies of 22 transition metals missed by 0.4 eV per atom on average, and a compound carries its elements' errors in proportion.", "The states at the Fermi level are averaged over about 0.1 eV.", "A label such as Rh1 counts that element's sites, in the structure's order.", "The formation energy is relative to fcc Rh, fcc Pt and α-rhombohedral B.", "Our list of phases has no other structure of this formula, so none was compared."], "values": {"formation_energy_eV_per_atom": -0.327, "energy_above_hull_meV_per_atom": 18, "cohesive_energy_eV_per_atom": 6.06, "band_gap_eV": 0.0, "states_at_fermi_level_per_eV_per_atom": 0.61, "unenhanced_sommerfeld_coefficient_mJ_per_K2_per_mol_of_atoms": 1.43, "density_g_per_cm3": 11.96, "volume_Å3_per_atom": 12.16, "magnetic_order": "none", "formation_energy_with_spin_orbit_eV_per_atom": -0.318, "band_gap_with_spin_orbit_eV": 0.0, "states_at_fermi_level_with_spin_orbit_per_eV_per_atom": 0.61, "dimensions_of_bonding": 3, "is_polar": true, "nearest_neighbours_Å": {"Rh–B": 2.08, "Pt–B": 2.15}, "neighbours": {"Rh1": "3 B (2 at 2.10 and 1 at 2.14 Å) and 6 Rh at 2.68 to 2.79 Å [1 more B at 2.88 Å]", "Rh2": "3 B (1 at 2.12 and 2 at 2.13 Å), 4 Rh (1 at 2.68, 1 at 2.75 and 2 at 3.12 Å) and 4 Pt (2 at 2.77 and 2 at 2.79 Å)", "Rh3": "3 B (2 at 2.08 and 1 at 2.13 Å), 2 Pt at 2.69 and 2.76 Å and 6 Rh (2 at 2.78, 2 at 2.79 and 2 at 3.12 Å)", "Pt": "3 B (1 at 2.15 and 2 at 2.16 Å) and 6 Rh at 2.69 to 2.79 Å", "B1": "4 Rh (2 at 2.08, 1 at 2.12 and 1 at 2.14 Å) and 2 Pt at 2.16 Å [BRh₄Pt₂ octahedron, angles 81 to 104°]", "B2": "5 Rh (2 at 2.10 and 3 at 2.13 Å) and 1 Pt at 2.15 Å [BRh₅Pt octahedron, angles 80 to 103°]"}, "shortest_distances_of_other_pairs_Å": {"Pt–Pt": 3.22}, "lowest_mixture_of_other_formulas": [{"formula": "Rh2B", "space_group": "P2_1/m", "share_of_atoms": 0.5, "formation_energy_eV_per_atom": -0.316, "structure_is_from": "our own calculations"}, {"formula": "RhPtB", "space_group": "Pnma", "share_of_atoms": 0.5, "formation_energy_eV_per_atom": -0.374, "structure_is_from": "our own calculations"}], "energy_above_that_mixture_meV_per_atom": 18}, "structure": {"cell": {"a": 4.521, "b": 3.222, "c": 5.01, "beta": 90.45}, "sites": [["Rh", "1a", 0, 0, 0], ["Rh", "1a", 0.2314, 0, 0.5086], ["Rh", "1b", 0.499, 0.5, 0.035], ["Pt", "1b", 0.7345, 0.5, 0.5292], ["B", "1a", 0.589, 0, 0.785], ["B", "1b", 0.0989, 0.5, 0.2549]], "relaxed_in": "r²SCAN", "before_relaxation": {"source": "a calculated one from the Open Quantum Materials Database", "space_group": "Pm", "cell": {"a": 4.651, "b": 3.212, "c": 5.012, "beta": 90.31}, "sites": [["Rh", "1a", 0, 0, 0], ["Rh", "1a", 0.2447, 0, 0.5092], ["Rh", "1b", 0.4979, 0.5, 0.0172], ["Pt", "1b", 0.7471, 0.5, 0.5098], ["B", "1a", 0.6109, 0, 0.7687], ["B", "1b", 0.1183, 0.5, 0.2526]]}}, "notes_on_the_results": {"notes": ["The relaxed crystal is itself among the listed phases, one from OQMD.", "No lower state came from starting with parallel or opposed spins."]}, "run_times": {"relaxation_and_ground_state": ["The learned potential PET-MAD, first guess at the structure, which DFT may not use (6 atoms): 18 s on 4 vCPUs (AMD EPYC).", "r²SCAN single point, 9 runs (6 atoms): from 12 s (128 k-points, spin-polarised) to 24 s (1,200 k-points) on 4 vCPUs (AMD EPYC), summing to 2.6 min.", "r²SCAN single point, 2 runs (12 atoms, 216 k-points, spin-polarised, light settings): 10 to 14 s each on 16 vCPUs (AMD EPYC).", "r²SCAN relaxation (6 atoms, 480 k-points, 8 steps): 15 s on 16 vCPUs (AMD EPYC).", "r²SCAN single point with band energies (6 atoms, 576 k-points, bands at 801 k-points): 11 s on 16 vCPUs (AMD EPYC).", "r²SCAN single point with density of states (6 atoms, 252 k-points, 2,016-point k-mesh for the density of states): 9 s on 16 vCPUs (AMD EPYC).", "r²SCAN+SOC single point with density of states (6 atoms, 252 k-points, 2,016-point k-mesh for the density of states): 30 s on 16 vCPUs (AMD EPYC).", "Together these used 35 vCPU-minutes."]}}